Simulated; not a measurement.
{"reaction": "[TiO(OH)₄]²⁻ + C₂H₅NO₂ ⇌ [TiO(C₂H₃NO₂)(OH)₂]²⁻ + 2 H₂O", "what": "Exchange of hydroxide, oxide or water for C₂H₅NO₂, to give Ti(IV) with 1 × acetohydroxamate, at a net charge of −2", "ligand": {"name": "acetohydroxamate", "as_a_neutral_molecule": "C₂H₅NO₂", "SMILES_without_its_movable_protons,_and_with_its_donors_numbered": "CC(=[O:1])[N-:3][O-:2]"}, "about": "An equilibrium in water at 25 °C and infinite dilution, of the sort that decides what wet etches, cleans and polishes dissolve and keep in solution. A complex here has one central atom, and is given in its lowest form found, with whatever number of bound waters that has. Ions and ligands are crossed to fill series, so many of these species would really precipitate, polymerise or react further, or form too slowly to be seen, and none of that is considered.", "series": ["Exchange of hydroxide, oxide or water for C₂H₅NO₂, to give M(IV) with 1 × acetohydroxamate, at a net charge of −2", "Exchange of hydroxide, oxide or water for L, with a charge of 0, to give Ti(IV) with 1 × L, at a net charge of −2", "Exchange of hydroxide, oxide or water for C₂H₅NO₂, to give Ti(IV) with n × acetohydroxamate, at a net charge of −2", "Exchange of hydroxide, oxide or water for C₂H₅NO₂, to give Ti(IV) with 1 × acetohydroxamate, at a net charge of q"], "method": {"solvent": "There are two models of the water, both inside a continuum. The fuller one gives each solute 12 explicit outer waters, beyond any that are bound to its centre. The other has no outer waters. The continuum has no hydrogen bonds, and hydrates small or highly charged ions too weakly, so without outer waters a reaction that neutralises charge is often too favourable by many powers of ten.", "structures": "The learned potential OrbMol-v2, with a cheap continuum and corrections from DFT, searched the number of bound waters, the donors, the protons' places, the shape and the conformation. The lowest forms were then relaxed in B3LYP-D4 by PySCF, in C-PCM water with SMD's radii, with def2-SVP on H to F, def2-TZVP on heavier atoms (less the main groups' f functions), and diffuse functions on N, chalcogens and halogens. They were ranked by their free energy in ωB97M-V, the main method, less 8 kJ/mol for each bound water, which is our estimate of its gain from outer waters. The lowest was given outer waters, as were any close second and any likely form with one or two more bound waters, which may last only among outer ones. The lowest of those was then taken, by that method and the potential's vibrations, or by DFT's own where those were in doubt. It's used in every method. The model with no outer waters uses the form from which that cluster was begun, which needn't be its own lowest. Except under its clusters, a species is described below as it is with no outer waters.", "outer_waters": "The learned potential searched about 250 arrangements of the outer waters on that form, and B3LYP-D4 relaxed the whole of the likeliest cluster in which the solute keeps its protons and ligands. Its vibrations are from one-sided differences of DFT's forces, less the potential's estimate of their anharmonic error. A solute X has the chemical potential of X(H₂O)₁₂, less that of (H₂O)₁₂ at a twelfth of the liquid's concentration. One minimum so stands for the liquid's many arrangements. Bound waters may come off as it relaxes, which leaves more than 12 outer ones, and those further ones are subtracted at water's own chemical potential. The solute's conformation isn't searched again among the waters, so it may keep an inner hydrogen bond that they would really open. A free ligand, or an ion with only water's ligands, usually has the mean of two or three independent searches. Any CCSD(T) value with outer waters is ωB97M-V's, plus what CCSD(T) changes in the reaction without them, in which each proton is for this counted as H₃O⁺ less H₂O. There is none if a species has another form among the waters.", "free_energies": "All methods share the terms for nuclear motion: a rigid rotor with B3LYP-D4's unscaled harmonic vibrations, from differences of its forces, with Grimme's free-rotor entropy for modes under about 100 cm⁻¹. Small imaginary wavenumbers, which waters' nearly free turns often give, count as real. The terms include the spin's multiplicity and the symmetry number, which for a complex and its clusters is that of its donors on the nearest ideal polyhedron, halved if it's chiral and its ligand isn't. A linear complex has the whole molecule's, if that is larger. Other forms, conformers and orbital degeneracy aren't counted. Solutes are at 1 mol/L, and water is the pure liquid.", "stand_ins": "So it searched again, with a closed-shell element standing in for the centre, for the forms and outer waters of [TiO(OH)₄]²⁻, and for the forms and outer waters of [TiO(C₂H₃NO₂)(OH)₂]²⁻. DFT relaxed both results with the real element, and the second was taken if it was clearly lower or a new form.", "energies": "Final energies are single points by PySCF, in the def2-TZVPD basis with density fitting, in SMD's continuum of water at 25 °C, with SMD18's radii for Br and I and at least 2 Å for each metal. Elements past Kr have def2's scalar-relativistic core potentials, and there is no other relativity, no spin–orbit coupling and no counterpoise correction. The second continuum is C-PCM, with 1.2 times the van der Waals radii (1.32 Å for H, and at least 2.4 Å for metals) and no surface tensions. The values in a vacuum are on the same structures. There most ions with two or more negative charges don't bind their last electrons, which only the basis holds in. CCSD(T) is a composite estimate of its basis limit in a vacuum, with ωB97M-V's solvation energy added: Hartree–Fock in quadruple zeta, MP2's correlation extrapolated from triple and quadruple zeta (both by PySCF), and Psi4's DLPNO-CCSD(T) less its local MP2 in triple zeta, with its normal cut-offs, but for a tight one on pairs and looser ones on triples. The bases are jun-cc-pV(n+d)Z for H, B to F and Al to Cl, cc-pwCVnZ for the d block, and aug-cc-pwCVnZ less its highest diffuse shell for the heavier p block, with core potentials from Cu on. The d block's outer cores and the heavier p block's d shells are correlated, and other cores are frozen. On 14 small reactions of ours, the local approximation was 0.014 eV (0.6% of their mean size) from canonical CCSD(T) on average, and at most 0.04 eV (3%), and bound every complex a little too weakly. The local approximation can err more for a metal's oxo ions than for other species. On seven such reactions it was within 0.04 eV of canonical CCSD(T) for four, and off by 1.0, 2.2 and 2.3 powers of ten for the rest, the last being for HMnO₄'s pKa with no outer waters, which it puts at −2.0 against the canonical −4.3 (about 50% off).", "water": "With outer waters, a water molecule's chemical potential is the step from (H₂O)₁₂ to (H₂O)₁₃, by the means of about 16 searches of each. Without them, it's that of one molecule in the continuum, at 55.34 mol/L.", "properties": "Charges, spins and Wiberg's bond orders are of ωB97M-V's orbitals in SMD, in intrinsic atomic orbitals that are built on the free atoms' Hartree–Fock orbitals. The frontier levels are that calculation's too, where the lowest empty one is often a diffuse state, and the dipole is about the centre of mass.", "tests": "Of 464 species that were searched again with twice the starts, 13 came out over 14 kJ/mol lower with outer waters, which is 2.5 powers of ten in a constant, and 13 as much higher. The largest fall was 25 kJ/mol. Of 925 searches of outer waters on ions that had several, 1 ended over 25 kJ/mol above their middle one, or the lower of two. Such a stray is left out, but wouldn't be noticed in a complex with a ligand, which nearly always has only one. In 189 reactions with no outer waters, ωB97M-V/def2-QZVPPD was 2.9 kJ/mol from the main method on average (4.2% of their free energies' mean size). In 189 reactions with no outer waters, ωB97M-V by Psi4 was 0.9 kJ/mol from the main method on average (1.3% of their free energies' mean size).", "runs": "The runs below include those on rival forms, whose warnings needn't apply to the forms that are used."}, "results": [{"model": "with 12 outer waters", "equation": "[TiO(OH)₄]²⁻ + C₂H₅NO₂ ⇌ [TiO(C₂H₃NO₂)(OH)₂]²⁻ + 2 H₂O", "known_error": "We found too few measured constants of this sort to check it. As a rough guide, this is the check of our binding constants. Against 553 binding constants that were measured, or follow from measured constants, ωB97M-V's values with 12 outer waters were 2.5 powers of ten off on average (50% of their mean size), with a mean error of +1.8.", "scatter": "Independent searches of one solute's outer waters scatter by about 6 kJ/mol, which here is a standard deviation of about 1.4 in the value.", "log₁₀ K of exchange": {"ωB97M-V": 6.5, "PBE0-D3(BJ)": 7.4, "r²SCAN-D4": 7.3}}, {"model": "with no outer waters", "equation": "[TiO(OH)₄]²⁻ + C₂H₅NO₂ ⇌ [TiO(C₂H₃NO₂)(OH)₂]²⁻ + 2 H₂O", "known_error": "We found too few measured constants of this sort to check it. As a rough guide, this is the check of our binding constants. Against 553 binding constants that were measured, or follow from measured constants, ωB97M-V's values with no outer waters were 9.3 powers of ten off on average (185% of their mean size), with a mean error of +9.3.", "log₁₀ K of exchange": {"ωB97M-V": 9.0, "PBE0-D3(BJ)": 9.0, "r²SCAN-D4": 9.4, "LC-ωPBE-D3(BJ)": 8.5}, "in_another_continuum": {"ωB97M-V in C-PCM": 10.6}}], "free_energy's_parts_kJ_per_mol": {"ωB97M-V energy in a vacuum": -76.6, "ωB97M-V SMD solvation": 36.4, "B3LYP-D4 nuclear motion, with spin and symmetry": -11.3, "total with no outer waters": -51.5, "ωB97M-V change to the model with outer waters": 14.3, "total with 12 outer waters": -37.2}, "species": [{"species": "[TiO(OH)₄]²⁻", "spin": "singlet", "coordination_number": 5, "shape": "distorted square pyramidal", "bonds_to_the_centre": [{"donor": "O", "B3LYP-D4_lengths_Å": [1.699], "ωB97M-V_bond_orders": [1.61]}, {"donor": "OH", "B3LYP-D4_lengths_Å": [1.986, 1.986, 1.986, 1.987], "ωB97M-V_bond_orders": [0.59, 0.59, 0.59, 0.59]}], "ωB97M-V_charges_e": {"Ti": 1.4, "OH, on average": -0.62, "O": -0.92}, "most_positive_proton": {"on": "O", "ωB97M-V_charge_e": 0.368, "B3LYP-D4_bond_length_Å": 0.968}, "ωB97M-V_levels_eV": {"highest filled": -9.568, "lowest empty": 0.931}, "ωB97M-V_dipole_D": 0.62, "ωB97M-V_SMD_solvation_energy_kJ_per_mol": -952.8, "CCSD_T1_diagnostic": 0.0246, "B3LYP-D4_zero_point_energy_kJ_per_mol": 137.0, "symmetry_number": 4, "searched": {"relaxations by the learned potential": 528, "constitutions ranked by DFT": 25, "forms that DFT began to relax": 16}, "other_forms": [{"form": "[Ti(OH)₆]²⁻", "spin": "singlet", "shape": "octahedral", "donors": {"OH": 6}, "free_energy_above_it_with_no_outer_waters_kJ_per_mol": {"ωB97M-V": 21.9, "PBE0-D3(BJ)": 25.0, "r²SCAN-D4": 15.3, "LC-ωPBE-D3(BJ)": 30.5}}, {"form": "[TiO₂(OH)₂]²⁻", "spin": "singlet", "shape": "tetrahedral", "donors": {"OH": 2, "O": 2}, "free_energy_above_it_with_no_outer_waters_kJ_per_mol": {"ωB97M-V": 20.9, "PBE0-D3(BJ)": 13.7, "r²SCAN-D4": 19.2, "LC-ωPBE-D3(BJ)": 15.7}}], "forms_compared_with_outer_waters": {"about": "Each is from its own search, and as DFT left it. Their free energies are by ωB97M-V and the learned potential's vibrations, and are unsure by about 10 kJ/mol. ", "forms": [{"form": "[TiO(OH)₄]²⁻", "spin": "singlet", "shape": "square pyramidal", "donors": {"OH": 4, "O": 1}, "free_energy_kJ_per_mol": 0}, {"form": "[Ti(OH)₆]²⁻", "spin": "singlet", "shape": "octahedral", "donors": {"OH": 6}, "free_energy_kJ_per_mol": 19}]}, "its_clusters_with_outer_waters": [{"hydrogen_bonds_given_to_the_outer_waters": 1, "hydrogen_bonds_taken_from_them": 8, "ωB97M-V_charge_on_them_e": -0.67, "B3LYP-D4_bonds_to_the_centre_Å": {"O": [1.688], "OH": [1.976, 1.983, 1.992, 2.008]}, "ωB97M-V_chemical_potential_less_that_with_no_outer_waters_kJ_per_mol": -42.1}, {"hydrogen_bonds_given_to_the_outer_waters": 4, "hydrogen_bonds_taken_from_them": 10, "ωB97M-V_charge_on_them_e": -0.76, "B3LYP-D4_bonds_to_the_centre_Å": {"O": [1.701], "OH": [1.979, 1.98, 1.982, 1.982]}, "ωB97M-V_chemical_potential_less_that_with_no_outer_waters_kJ_per_mol": -54.4}]}, {"species": "C₂H₅NO₂", "spin": "singlet", "the_ligands'_movable_protons_are_on": {"amide N": 1, "O on N": 1}, "most_positive_proton": {"on": "O", "ωB97M-V_charge_e": 0.414, "B3LYP-D4_bond_length_Å": 0.982}, "ωB97M-V_most_negative_donor's_charge_e": -0.68, "ωB97M-V_levels_eV": {"highest filled": -9.437, "lowest empty": 1.103}, "ωB97M-V_dipole_D": 4.94, "ωB97M-V_SMD_solvation_energy_kJ_per_mol": -39.8, "CCSD_T1_diagnostic": 0.0153, "B3LYP-D4_zero_point_energy_kJ_per_mol": 201.1, "symmetry_number": 1, "searched": {"relaxations by the learned potential": 132, "constitutions ranked by DFT": 3, "forms that DFT began to relax": 4}, "its_clusters_with_outer_waters": [{"hydrogen_bonds_given_to_the_outer_waters": 2, "hydrogen_bonds_taken_from_them": 3, "ωB97M-V_charge_on_them_e": -0.04, "ωB97M-V_chemical_potential_less_that_with_no_outer_waters_kJ_per_mol": 6.0}, {"hydrogen_bonds_given_to_the_outer_waters": 2, "hydrogen_bonds_taken_from_them": 3, "ωB97M-V_charge_on_them_e": 0.0, "ωB97M-V_chemical_potential_less_that_with_no_outer_waters_kJ_per_mol": 9.5}, {"hydrogen_bonds_given_to_the_outer_waters": 2, "hydrogen_bonds_taken_from_them": 3, "ωB97M-V_charge_on_them_e": -0.02, "ωB97M-V_chemical_potential_less_that_with_no_outer_waters_kJ_per_mol": 3.8}]}, {"species": "[TiO(C₂H₃NO₂)(OH)₂]²⁻", "spin": "singlet", "coordination_number": 5, "shape": "distorted square pyramidal", "opposite_each_other": ["OH and carbonyl O of C₂H₃NO₂"], "bonds_to_the_centre": [{"donor": "O on N of C₂H₃NO₂", "B3LYP-D4_lengths_Å": [1.989], "ωB97M-V_bond_orders": [0.6]}, {"donor": "carbonyl O of C₂H₃NO₂", "B3LYP-D4_lengths_Å": [2.074], "ωB97M-V_bond_orders": [0.43]}, {"donor": "O", "B3LYP-D4_lengths_Å": [1.7], "ωB97M-V_bond_orders": [1.62]}, {"donor": "OH", "B3LYP-D4_lengths_Å": [1.932, 1.95], "ωB97M-V_bond_orders": [0.71, 0.64]}], "ωB97M-V_charges_e": {"Ti": 1.35, "C₂H₃NO₂": -1.3, "O": -0.91, "OH, on average": -0.57}, "most_positive_proton": {"on": "O", "ωB97M-V_charge_e": 0.377, "B3LYP-D4_bond_length_Å": 0.967}, "ωB97M-V_levels_eV": {"highest filled": -7.872, "lowest empty": 0.926}, "ωB97M-V_dipole_D": 9.89, "ωB97M-V_SMD_solvation_energy_kJ_per_mol": -894.6, "CCSD_T1_diagnostic": 0.024, "B3LYP-D4_zero_point_energy_kJ_per_mol": 217.3, "symmetry_number": 0.5, "searched": {"relaxations by the learned potential": 352, "constitutions ranked by DFT": 64, "forms that DFT began to relax": 18}, "other_forms": [{"form": "[Ti(C₂H₃NO₂)(OH)₄]²⁻", "spin": "singlet", "shape": "octahedral", "donors": {"carbonyl O of C₂H₃NO₂": 1, "O on N of C₂H₃NO₂": 1, "OH": 4}, "free_energy_above_it_with_no_outer_waters_kJ_per_mol": {"ωB97M-V": 12.6, "PBE0-D3(BJ)": 15.8, "r²SCAN-D4": 5.7, "LC-ωPBE-D3(BJ)": 21.2}}, {"form": "[TiO(C₂H₄NO₂)(OH)₃]²⁻", "spin": "singlet", "shape": "octahedral", "donors": {"carbonyl O of C₂H₄NO₂": 1, "O on N of C₂H₄NO₂": 1, "OH": 3, "O": 1}, "the_ligands'_movable_protons_are_on": {"amide N": 1}, "free_energy_above_it_with_no_outer_waters_kJ_per_mol": {"ωB97M-V": 28.0, "PBE0-D3(BJ)": 28.5, "r²SCAN-D4": 24.3, "LC-ωPBE-D3(BJ)": 26.4}}], "B3LYP-D4_harmonic_wavenumbers_cm⁻¹": "67 77 128 166 172 207 214 236 249 268 308 316 397 449 511 530 552 590 598 632 683 859 940 1005 1029 1038 1337 1410 1418 1424 1623 3027 3098 3143 3805 3824", "B3LYP-D4_atoms_Å": "Ti 0.000 0.000 0.000; C 0.316 -1.462 4.053; C 0.386 -1.252 2.569; O -0.275 -0.244 2.042; N 1.083 -2.056 1.822; O 0.979 -1.665 0.475; H -0.732 -1.610 4.364; H 0.691 -0.569 4.581; H 0.908 -2.335 4.361; O 1.062 1.326 -0.050; O -1.850 0.617 -0.002; O -0.046 -0.596 -1.837; H -2.251 0.756 0.867; H -0.492 -1.437 -2.013", "forms_compared_with_outer_waters": {"about": "Each is from its own search, and as DFT left it. Their free energies are by ωB97M-V and the learned potential's vibrations, and are unsure by about 10 kJ/mol. ", "forms": [{"form": "[TiO(C₂H₃NO₂)(OH)₂]²⁻", "spin": "singlet", "shape": "square pyramidal", "donors": {"carbonyl O of C₂H₃NO₂": 1, "O on N of C₂H₃NO₂": 1, "O": 1, "OH": 2}, "free_energy_kJ_per_mol": 0}, {"form": "[Ti(C₂H₃NO₂)(OH)₄]²⁻", "spin": "singlet", "shape": "octahedral", "donors": {"carbonyl O of C₂H₃NO₂": 1, "O on N of C₂H₃NO₂": 1, "OH": 4}, "free_energy_kJ_per_mol": 1}]}, "its_clusters_with_outer_waters": [{"hydrogen_bonds_given_to_the_outer_waters": 2, "hydrogen_bonds_taken_from_them": 9, "ωB97M-V_charge_on_them_e": -0.65, "B3LYP-D4_bonds_to_the_centre_Å": {"O on N of C₂H₃NO₂": [2.016], "carbonyl O of C₂H₃NO₂": [2.075], "O": [1.705], "OH": [1.917, 1.92]}, "ωB97M-V_chemical_potential_less_that_with_no_outer_waters_kJ_per_mol": -45.6}], "the_first_cluster's_B3LYP-D4_atoms_Å": "Ti 0.000 0.000 0.000; C 2.082 -0.679 3.740; C 1.591 -0.698 2.327; O 0.533 0.006 2.006; N 2.195 -1.407 1.423; O 1.535 -1.293 0.189; H 1.294 -1.058 4.410; H 2.308 0.355 4.042; H 2.982 -1.296 3.855; O 0.589 1.524 -0.487; O -1.810 0.169 0.618; O -0.417 -0.841 -1.671; H -1.970 0.356 1.560; H -0.613 -1.801 -1.753; O 4.442 1.358 1.971; H 5.055 2.102 2.059; H 4.033 1.477 1.076; O 4.439 -2.934 1.348; H 5.187 -2.343 1.523; H 3.622 -2.348 1.422; O -3.299 1.698 -1.102; H -2.793 1.177 -0.429; H -2.949 1.353 -1.952; O 0.952 2.456 -2.987; H 1.752 3.000 -2.938; H 0.794 2.156 -2.050; O 3.331 1.672 -0.514; H 2.342 1.676 -0.451; H 3.513 0.840 -1.004; O 4.213 -3.516 -1.370; H 3.989 -2.609 -1.679; H 4.388 -3.378 -0.409; O 3.367 -0.872 -1.760; H 2.711 -1.054 -1.037; H 2.787 -0.660 -2.531; O 1.478 -3.863 -0.642; H 1.444 -2.923 -0.324; H 2.383 -3.929 -1.017; O 1.418 -0.240 -3.625; H 0.746 -0.535 -2.961; H 1.354 0.740 -3.559; O -0.800 -3.596 -2.067; H 0.074 -3.803 -1.644; H -0.667 -3.754 -3.014; O -1.565 0.690 3.547; H -1.844 -0.088 4.053; H -0.712 0.423 3.121; O -2.071 0.497 -3.348; H -2.653 -0.165 -3.750; H -1.465 -0.023 -2.756"}], "run_times": ["a search by a learned potential (OrbMol-v2, with a cheap continuum), with single points by B3LYP-D4 in C-PCM water in PySCF, 3 runs (3 to 13 atoms): 18 to 83 s each on 8 vCPUs (AMD EPYC).", "relaxation of the likeliest forms by B3LYP-D4 in C-PCM water, in PySCF, 6 runs (13 to 20 atoms): 86 to 863 s each on 8 vCPUs (AMD EPYC, Intel Xeon).", "a search by a learned potential (OrbMol-v2, with a cheap continuum), with single points and forces by B3LYP-D4 in C-PCM water in PySCF, 2 runs (16 to 23 atoms): 226 to 545 s each on 8 vCPUs (AMD EPYC).", "a search by a learned potential (OrbMol-v2, with a cheap continuum and a closed-shell stand-in for the centre), with single points by B3LYP-D4 in C-PCM water in PySCF (13 atoms): 100 s on 8 vCPUs (Intel Xeon).", "a search by a learned potential (OrbMol-v2, with a cheap continuum and a closed-shell stand-in for the centre), with single points and forces by B3LYP-D4 in C-PCM water in PySCF, 2 runs (16 to 23 atoms): 218 to 669 s each on 8 vCPUs (AMD EPYC).", "relaxation of the likeliest forms by B3LYP-D4 in C-PCM water, in PySCF, 2 runs (3 to 10 atoms): 17 to 96 s each on 4 vCPUs (AMD EPYC).", "vibrations by B3LYP-D4 in C-PCM water, in PySCF, 4 runs (3 to 10 atoms): 5 to 198 s each on 4 vCPUs (AMD EPYC).", "def2-TZVPD single points in PySCF, in four functionals in SMD water, and in ωB97M-V also in C-PCM and a vacuum, 13 runs (3 to 17 atoms): 11 to 718 s each on 4 vCPUs (AMD EPYC, Intel Xeon).", "vibrations by B3LYP-D4 in C-PCM water, in PySCF, 4 runs (13 to 17 atoms): 153 to 283 s each on 16 vCPUs (AMD EPYC).", "a search for forms with more bound waters by a learned potential (OrbMol-v2, with a cheap continuum), with single points by B3LYP-D4 in C-PCM water in PySCF, 2 runs (16 to 20 atoms): 36 to 60 s each on 8 vCPUs (AMD EPYC).", "a search of outer waters by a learned potential (OrbMol-v2, with a cheap continuum), 9 runs (46 to 53 atoms): 609 to 1,403 s each on 32 vCPUs (AMD EPYC, Intel Xeon).", "relaxation with outer waters by B3LYP-D4 in C-PCM water, in PySCF, 15 runs (46 to 53 atoms): 311 to 1,557 s each on 16 vCPUs (AMD EPYC, Intel Xeon).", "a search of outer waters by a learned potential (OrbMol-v2, with a cheap continuum), with a closed-shell stand-in for the centre, 6 runs (46 to 53 atoms): 640 to 1,361 s each on 32 vCPUs (AMD EPYC, Intel Xeon).", "def2-TZVPD single points in PySCF, in three functionals in SMD water, 8 runs (46 to 50 atoms): 587 to 1,171 s each on 16 vCPUs (AMD EPYC).", "vibrations with outer waters by B3LYP-D4 in C-PCM water, in PySCF, 9 runs (46 to 50 atoms): 971 to 2,278 s each on 32 vCPUs (AMD EPYC).", "def2-TZVPD single points in PySCF, in three functionals in SMD water (53 atoms): 1,104 s on 32 vCPUs (AMD EPYC)."]}